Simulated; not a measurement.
{"formula": "CsMnPaSe4", "space_group": "P2_1/m", "property": "relaxed structure and formation energy", "method": {"name": "r²SCAN+rVV10", "program": "dft", "known_error": "On compounds of Pa to Cm in our tests, with or without rVV10, it missed over 50 measured formation enthalpies by 0.07 to 0.08 eV per atom and 147 volumes by 2.2% on average. Its competing phases and elements may have used any of our builds. Put on one zero, their energies agreed within 0.13 meV per atom in nine of ten, but about one magnetic run in fifty ended in another state."}, "notes": ["A learned potential took the relaxation's first steps, and DFT finished it. No distortion of lower symmetry was looked for, except any that an order of spins or orbitals brings, so the crystal may be unstable against one.", "The values with spin–orbit coupling rest on a further run, with no atom moved and the spins started along c. All the others leave it out. With Pa to Cm we haven't tested the coupling's effect on the formation energy against measurement, and it can differ much between functionals and between programs.", "The hull is built from a list of measured and predicted phases of these elements, in the same method. Most of those were relaxed by a learned potential and then loosely by DFT, which in a few left the potential's cell as it was.", "In our tests the cohesive energies of 22 transition metals missed by 0.4 eV per atom on average, and a compound carries its elements' errors in proportion.", "In our tests the cohesive energies of Th to Cm missed by up to 1 eV per atom.", "A label such as Se1 counts that element's sites, in the structure's order.", "Our list of phases has no other structure of this formula, so none was compared.", "Few compounds of Pa have been made, so a missing competing phase is likelier than usual.", "Protactinium has no stable isotope, so this crystal is radioactive.", "Without a U, the gap in r²SCAN+rVV10 of a compound with moments on an open d shell can be several times too narrow.", "With spin–orbit coupling a gap in r²SCAN+rVV10 is usually too narrow, so it needn't be nearer the real one than the gap without.", "r²SCAN+rVV10 can choose the wrong magnetic order, or give one to a crystal that really has none."], "structure": {"cell": {"a": 6.702, "b": 6.864, "c": 9.693, "beta": 109.47}, "sites": [["Cs", "2e", 0.1877, 0.25, 0.4513], ["Mn", "2e", 0.1122, 0.25, 0.8358], ["Pa", "2e", 0.6775, 0.25, 0.9484], ["Se", "2e", 0.1117, 0.25, 0.0858], ["Se", "2e", 0.744, 0.25, 0.6796], ["Se", "4f", 0.3455, 0.5148, 0.8082]], "relaxed_in": "r²SCAN+rVV10", "before_relaxation": {"source": "a calculated one from the Alexandria database", "space_group": "P2_1/m", "cell": {"a": 6.754, "b": 6.935, "c": 9.927, "beta": 109.03}, "sites": [["Cs", "2e", 0.2028, 0.25, 0.4502], ["Mn", "2e", 0.118, 0.25, 0.8428], ["Pa", "2e", 0.678, 0.25, 0.9509], ["Se", "2e", 0.1119, 0.25, 0.0843], ["Se", "2e", 0.7553, 0.25, 0.6898], ["Se", "4f", 0.3453, 0.5126, 0.8117]]}}, "values": {"formation_energy_eV_per_atom": -1.371, "energy_above_hull_meV_per_atom": 67, "cohesive_energy_eV_per_atom": 4.5, "band_gap_eV": 0.67, "gap_is_direct": false, "least_direct_gap_eV": 0.7, "density_g_per_cm3": 5.8, "volume_Å3_per_atom": 30.03, "magnetic_order": "antiferromagnetic", "kind_of_order_is_decided_in_this_method": true, "net_moment_μB_per_formula_unit": 0.0, "formation_energy_with_spin_orbit_eV_per_atom": -1.38, "band_gap_with_spin_orbit_eV": 0.55, "dimensions_of_bonding": 3, "is_polar": false, "nearest_neighbours_Å": {"Mn–Se": 2.42, "Pa–Se": 2.77, "Cs–Se": 3.41}, "neighbours": {"Cs": "9 Se at 3.41 to 4.26 Å and 1 Mn at 3.92 Å [2 more Se at 4.90 Å]", "Mn": "4 Se (1 at 2.42, 1 at 2.43 and 2 at 2.47 Å) and 1 Pa at 3.43 Å [MnSe₄ tetrahedron, angles 95 to 119°]", "Pa": "8 Se (6 at 2.77 to 2.91 and 2 at 3.77 Å) and 2 Mn at 3.43 and 3.58 Å [1 more Se at 4.42 Å]", "Se1": "1 Mn at 2.42 Å, 3 Pa (1 at 2.77 and 2 at 3.77 Å) and 1 Cs at 3.41 Å", "Se2": "1 Mn at 2.43 Å, 1 Pa at 2.79 Å and 4 Cs (1 at 3.65, 2 at 3.74 and 1 at 4.26 Å)", "Se3": "1 Mn at 2.47 Å, 2 Pa at 2.84 and 2.91 Å and 2 Cs at 3.74 and 3.96 Å"}, "lowest_mixture_of_other_formulas": [{"formula": "CsPaSe3", "space_group": "Pm-3m", "share_of_atoms": 0.714, "formation_energy_eV_per_atom": -1.641, "structure_is_from": "OQMD"}, {"formula": "MnSe", "space_group": "P6_3/mmc", "share_of_atoms": 0.286, "formation_energy_eV_per_atom": -0.93, "structure_is_from": "the Materials Project"}], "energy_above_that_mixture_meV_per_atom": 67}, "notes_on_the_results": {"notes": ["Through its 4 Se, Mn shares edges with 4 Pa. Through its 8 Se, Pa shares edges with 4 Mn and 4 Pa, and corners with 2 Pa. That count leaves out Cs.", "The formation energy is relative to bcc Cs, antiferromagnetic δ-Mn (lower in r²SCAN+rVV10 than its usual form), tetragonal Pa and trigonal Se.", "The band gap is indirect, from Γ to the zone-boundary point k = (0, 0.5, 0). The least direct gap lies at the zone-boundary point k = (0.5, 0, 0). Here k is in the reciprocal axes of the conventional cell.", "Spin–orbit coupling changes the gap by at most a third, and on average narrows the direct gaps by under a third of the least one, so the bands are taken not to be inverted by it."]}, "run_times": {"relaxation_and_ground_state": ["The learned potential PET-OMat, first guess at the structure, which DFT may not use (14 atoms): 9 s on 4 vCPUs (AMD EPYC).", "r²SCAN+rVV10 single point (14 atoms, 24 k-points, spin-polarised): 38 s on 4 vCPUs (Intel Xeon).", "r²SCAN+rVV10 single point, 25 runs (spin-polarised): from 9 s (28 atoms, 30 k-points, light settings) to 46 s (14 atoms, 96 k-points) on 16 vCPUs, summing to 9.8 min.", "r²SCAN+rVV10 relaxation (14 atoms, 54 k-points, spin-polarised, 8 steps): 50 s on 16 vCPUs (Intel Xeon).", "r²SCAN+rVV10 single point, 2 runs (spin-polarised, light settings): 16 s (14 atoms, 54 k-points) and 66 s (28 atoms, 30 k-points) on 16 vCPUs.", "r²SCAN+rVV10 single point with band energies, 3 runs (14 atoms, spin-polarised): from 21 s (30 k-points, bands at 11 k-points) to 1.9 min (96 k-points, bands at 120 k-points) on 16 vCPUs (Intel Xeon), summing to 3.2 min.", "r²SCAN+rVV10+SOC single point with band energies, 2 runs (14 atoms, 30 k-points): 66 s (bands at 11 k-points) and 71 s (with a search for the band edges over many further k-points) on 16 vCPUs (Intel Xeon).", "Together these used 4.7 vCPU-hours."]}}